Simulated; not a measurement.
{"material": "amorphous SiO₂/largely crystalline HfO₂ with an oxide layer of 50% Lu and 50% Sr", "family": "dipole layers between amorphous silica and largely crystalline hafnia", "design": {"dopant": "Sr", "codopant": "Lu", "share": 50}, "added_cations_1e14_per_cm2": {"Lu": 3.63, "Sr": 3.63}, "method": "Learned potentials made this structure. NEP89 quenched the two films, and PET-MAD relaxed them, and then, with every mass set to 25 u, melted the middle of the stack at 5000 K, held it at 3200 K for 4.5 ps, cooled it to 1400 K in 9 ps and then to 100 K, and relaxed it. r²SCAN at 500 eV (PAW, Γ point, dipole correction) then relaxed it for up to 12 steps, towards 0.12 eV/Å. Atoms tagged 0 stayed where the potentials put them, and those tagged 2 moved as one body. The undoped stacks' and crystalline oxides' values were calculated beforehand in the DFT code, with the same PAW files. A threshold shift is the vacuum step of a blank, which is the same stack with a layer of HfO₂, less this stack's.", "check_against_measurements": "This method missed its check: for six elements, differences between mean shifts were 0.32 V off, where 0.25 was allowed and predicting no change gives 0.44. That supports a large change's direction, and not its size. The other quantities are unchecked. No measured shift was compared for Lu. Measured with Sr alone, in other stacks: the most negative of five caps of unknown dose (Kirsch et al., Applied Physics Letters, 2008), whose shifts were 0.25 to 0.6 V in size (Sivasubramani et al., VLSI Symposium 2007).", "limits": "There is no silicon channel, gate metal or fixed charge, and the layer was put at the interface by hand. The potentials have no explicit long-range electrostatics. PET-MAD's energies favour large dipoles more than r²SCAN's do, so it probably exaggerates differences between layers. The slab's free faces can set its gap. The melt's height is fixed by an assumed volume for each oxide, which the added thickness mostly repeats.", "note": "This is one small glass. Its step scatters from glass to glass by 0.6 to 1.2 V, depending on the layer, so only the mean of many is a prediction. A state's shares are as the DFT code divides it among the atoms, and another division would give other shares.", "zero_of_the_shifts": "The blank only adds HfO₂ to HfO₂, which should shift nothing, yet its vacuum step lies 0.26 ± 0.05 V from that of the stack with no layer, for an unknown cause. So the zero of these shifts is unsure by about that much, and those from the blank were mostly more negative than the measured ones.", "threshold_shift_of_all_cells_V": {"mean": -0.801, "standard_error": 0.08, "cells": 128, "mean_from_the_stack_with_no_layer": -0.537}, "r2SCAN": {"vacuum_step_hafnia_less_silica_eV": 0.285, "slab_gap_eV": 3.857, "highest_filled_state_shares": {"Si": 0.0, "O": 0.95, "Hf": 0.05, "Lu": 0.0, "Sr": 0.0}, "lowest_empty_state_shares": {"Si": 0.16, "O": 0.66, "Hf": 0.07, "Lu": 0.04, "Sr": 0.08}, "threshold_shift_V": -2.377, "largest_force_left_eV_per_angstrom": 0.136, "dopants": {"Lu": {"effective_coordination_number": 4.66, "oxygen_bond_angstrom": 2.181, "share_of_its_oxygens_on_Si": 0.21, "share_of_its_oxygens_on_Hf": 0.79}, "Sr": {"effective_coordination_number": 6.3, "oxygen_bond_angstrom": 2.64, "share_of_its_oxygens_on_Si": 0.46, "share_of_its_oxygens_on_Hf": 0.54}}, "Si_O_Si_bridges": 44, "oxygens_on_one_Si": 8, "O_O_bonds": 0}, "structure_from_the_learned_potentials": {"cell_angstrom": [10.5, 10.5, 29.0], "elements": "Si O Si Si Si O O O O Si O O Si O O O O O Si O O Si O O Si Si O Si O Si O O O O Si O O Si O Si O O O Si Si O Si Si Si O Si O O O Si O O O O O O O O Si O O O O O Si O O O Hf Hf Hf Hf Hf Hf O Hf O Hf O O O O O Hf Hf O O O O Hf O O O Hf O O O O O Hf O O O O Hf Hf Hf Hf O O O O O O O O Hf O Hf O O O Hf O O O O Hf O O O O Hf O Hf O O Hf O O O O Lu O O Lu O O Sr Sr Sr Lu Lu O O Sr O", "tags": "111101100011101111100011001001100010010001111001001111000110010000110111121221211111212122211222211112121211212212112211112112211122112222221222111111111111111111", "positions_angstrom": [[8.716, 8.474, 11.957], [9.401, 9.945, 12.117], [5.901, 7.786, 11.657], [2.187, 7.093, 9.437], [8.864, 7.868, 6.357], [10.344, 1.859, 12.124], [1.263, 5.808, 9.849], [5.533, 2.681, 6.694], [7.373, 4.471, 6.054], [2.384, 2.802, 8.91], [0.043, 8.276, 15.072], [9.507, 4.327, 10.35], [5.216, 4.824, 11.698], [10.433, 10.126, 8.585], [4.012, 9.91, 10.213], [8.905, 1.103, 9.89], [8.837, 8.086, 10.382], [3.294, 1.786, 9.786], [7.722, 7.47, 9.372], [9.747, 3.645, 5.406], [7.304, 3.575, 8.499], [9.928, 2.061, 5.786], [5.845, 6.243, 12.172], [2.302, 10.075, 12.352], [4.35, 5.27, 8.814], [6.373, 3.944, 7.205], [2.306, 8.014, 10.743], [0.784, 9.171, 7.573], [3.167, 4.187, 8.695], [2.4, 5.081, 13.169], [1.07, 4.536, 12.173], [6.188, 0.344, 5.676], [8.029, 0.079, 7.521], [1.421, 7.861, 8.259], [0.637, 4.514, 10.585], [2.064, 2.247, 7.447], [4.922, 0.519, 8.028], [6.132, 1.904, 11.965], [10.311, 8.581, 6.436], [8.949, 4.845, 6.187], [3.718, 6.763, 8.894], [2.343, 6.634, 13.447], [7.14, 8.548, 12.378], [8.508, 4.574, 9.048], [4.574, 0.771, 9.585], [1.906, 10.106, 6.89], [2.13, 1.106, 6.313], [9.157, 1.001, 11.518], [5.07, 1.144, 6.528], [5.334, 5.141, 7.546], [3.218, 9.166, 11.415], [4.486, 8.426, 12.215], [5.778, 1.436, 10.418], [7.703, 5.876, 9.509], [7.746, 10.481, 5.915], [3.649, 1.097, 5.73], [9.071, 6.394, 5.682], [5.205, 4.872, 10.096], [6.174, 3.573, 12.093], [9.815, 1.931, 7.415], [0.899, 1.515, 5.315], [5.051, 1.334, 12.979], [9.45, 4.824, 7.744], [9.256, 0.728, 8.354], [8.181, 7.773, 7.842], [7.981, 8.925, 5.476], [4.877, 2.975, 16.395], [7.726, 1.539, 12.147], [8.751, 1.072, 5.198], [9.637, 7.061, 14.495], [6.268, 7.901, 10.042], [1.183, 3.13, 9.92], [1.559, 3.979, 16.884], [7.021, 9.178, 23.373], [3.544, 5.579, 19.539], [8.771, 6.594, 22.274], [5.269, 1.343, 22.271], [5.109, 2.336, 18.54], [5.269, 6.592, 22.275], [8.703, 6.845, 20.197], [7.179, 5.826, 19.172], [5.418, 9.188, 19.392], [6.77, 3.625, 15.922], [8.736, 1.277, 20.193], [1.768, 10.473, 23.742], [8.62, 3.347, 16.792], [0.024, 5.186, 21.794], [3.91, 0.833, 17.933], [0.02, 9.181, 23.373], [1.769, 6.593, 22.278], [0.016, 10.435, 21.789], [6.616, 3.704, 19.294], [7.557, 2.016, 14.982], [3.518, 10.43, 21.787], [0.02, 3.929, 23.375], [7.021, 2.456, 21.983], [1.767, 2.779, 23.799], [2.662, 9.778, 15.135], [6.94, 10.274, 19.651], [1.716, 1.052, 20.0], [4.443, 5.978, 15.39], [8.771, 8.03, 23.801], [7.956, 10.063, 16.166], [5.269, 10.471, 23.744], [8.408, 2.865, 18.919], [0.021, 7.711, 21.983], [0.069, 1.216, 15.019], [6.375, 5.162, 17.282], [8.768, 10.472, 23.748], [10.466, 0.218, 19.405], [8.771, 1.343, 22.273], [3.52, 9.179, 23.372], [0.096, 7.359, 19.624], [1.77, 8.033, 23.802], [9.048, 4.736, 18.882], [8.278, 7.408, 15.328], [7.022, 10.429, 21.788], [3.519, 7.705, 21.986], [5.332, 6.301, 20.034], [8.732, 9.328, 19.102], [1.747, 6.363, 20.138], [3.416, 4.597, 16.48], [0.019, 2.463, 21.98], [8.983, 8.597, 17.052], [10.277, 7.007, 17.704], [7.021, 7.706, 21.984], [8.767, 5.221, 23.745], [6.416, 6.71, 15.896], [3.738, 3.806, 18.678], [10.084, 1.874, 18.1], [5.27, 2.779, 23.798], [3.516, 5.178, 21.792], [9.065, 1.212, 16.299], [5.296, 1.194, 20.183], [7.017, 5.18, 21.79], [3.519, 2.456, 21.984], [5.268, 5.22, 23.747], [3.518, 3.928, 23.375], [8.771, 2.78, 23.801], [1.767, 1.345, 22.27], [3.229, 6.186, 17.713], [5.27, 8.03, 23.798], [7.02, 3.927, 23.373], [1.77, 5.222, 23.754], [7.068, 5.061, 14.69], [7.348, 7.373, 17.715], [10.047, 5.538, 14.831], [10.234, 4.934, 16.978], [7.014, 1.365, 18.082], [5.515, 8.385, 15.248], [3.456, 10.106, 19.64], [2.554, 4.04, 14.385], [10.376, 10.125, 17.308], [5.667, 0.276, 15.301], [2.539, 2.061, 12.449], [1.85, 1.435, 16.878], [0.888, 9.947, 14.115], [3.573, 7.873, 14.698], [3.664, 4.612, 12.142], [1.166, 9.022, 19.502], [9.042, 3.638, 13.38], [9.444, 7.351, 12.87]]}, "structure_after_r2SCAN": {"cell_angstrom": [10.5, 10.5, 29.0], "elements": "Si O Si Si Si O O O O Si O O Si O O O O O Si O O Si O O Si Si O Si O Si O O O O Si O O Si O Si O O O Si Si O Si Si Si O Si O O O Si O O O O O O O O Si O O O O O Si O O O Hf Hf Hf Hf Hf Hf O Hf O Hf O O O O O Hf Hf O O O O Hf O O O Hf O O O O O Hf O O O O Hf Hf Hf Hf O O O O O O O O Hf O Hf O O O Hf O O O O Hf O O O O Hf O Hf O O Hf O O O O Lu O O Lu O O Sr Sr Sr Lu Lu O O Sr O", "tags": "111101100011101111100011001001100010010001111001001111000110010000110111121221211111212122211222211112121211212212112211112112211122112222221222111111111111111111", "positions_angstrom": [[8.724, 8.49, 11.876], [9.39, 9.962, 12.069], [5.914, 7.785, 11.605], [2.181, 7.076, 9.432], [8.864, 7.868, 6.357], [10.308, 1.897, 12.006], [1.228, 5.792, 9.761], [5.533, 2.681, 6.694], [7.373, 4.471, 6.054], [2.384, 2.802, 8.91], [-0.077, 8.125, 14.998], [9.49, 4.319, 10.339], [5.192, 4.844, 11.691], [10.433, 10.126, 8.585], [3.851, 9.876, 10.103], [8.861, 1.109, 9.856], [8.841, 8.139, 10.301], [3.295, 1.799, 9.785], [7.714, 7.474, 9.352], [9.747, 3.645, 5.406], [7.304, 3.575, 8.499], [9.928, 2.061, 5.786], [5.902, 6.241, 12.119], [2.278, 10.041, 12.322], [4.35, 5.27, 8.814], [6.373, 3.944, 7.205], [2.283, 7.923, 10.789], [0.784, 9.171, 7.573], [3.167, 4.187, 8.695], [2.355, 5.081, 13.155], [1.05, 4.599, 12.118], [6.188, 0.344, 5.676], [8.029, 0.079, 7.521], [1.421, 7.861, 8.259], [0.618, 4.525, 10.548], [2.064, 2.247, 7.447], [4.922, 0.519, 8.028], [6.064, 1.844, 11.946], [10.311, 8.581, 6.436], [8.949, 4.845, 6.187], [3.718, 6.763, 8.894], [2.218, 6.555, 13.724], [7.161, 8.542, 12.326], [8.502, 4.576, 9.046], [4.526, 0.725, 9.578], [1.906, 10.106, 6.89], [2.13, 1.106, 6.313], [9.115, 1.008, 11.477], [5.07, 1.144, 6.528], [5.334, 5.141, 7.546], [3.201, 9.121, 11.394], [4.53, 8.457, 12.08], [5.758, 1.326, 10.403], [7.711, 5.883, 9.506], [7.746, 10.481, 5.915], [3.649, 1.097, 5.73], [9.071, 6.394, 5.682], [5.209, 4.864, 10.085], [6.039, 3.51, 12.061], [9.815, 1.931, 7.415], [0.899, 1.515, 5.315], [4.957, 1.25, 12.916], [9.45, 4.824, 7.744], [9.256, 0.728, 8.354], [8.181, 7.773, 7.842], [7.981, 8.925, 5.476], [4.704, 2.768, 16.102], [7.68, 1.539, 12.075], [8.751, 1.072, 5.198], [9.556, 6.947, 14.303], [6.265, 7.91, 9.986], [1.171, 3.133, 9.899], [1.401, 3.855, 16.642], [6.831, 9.065, 23.015], [3.354, 5.511, 19.173], [8.581, 6.48, 21.916], [5.079, 1.229, 21.914], [4.956, 2.206, 18.233], [5.079, 6.478, 21.917], [8.517, 6.695, 19.86], [7.016, 5.649, 18.891], [5.236, 9.056, 19.015], [6.596, 3.449, 15.571], [8.53, 1.127, 19.845], [1.578, 10.36, 23.384], [8.459, 3.189, 16.453], [-0.166, 5.072, 21.437], [3.748, 0.709, 17.625], [-0.17, 9.067, 23.016], [1.579, 6.479, 21.92], [-0.174, 10.321, 21.432], [6.421, 3.541, 19.021], [7.383, 1.817, 14.719], [3.328, 10.316, 21.43], [-0.17, 3.815, 23.018], [6.831, 2.342, 21.626], [1.577, 2.665, 23.441], [2.522, 9.608, 15.227], [6.759, 10.121, 19.318], [1.54, 0.953, 19.618], [4.454, 5.592, 15.114], [8.581, 7.916, 23.443], [7.786, 9.883, 15.878], [5.079, 10.357, 23.386], [8.199, 2.703, 18.581], [-0.169, 7.598, 21.626], [-0.04, 1.067, 14.777], [6.294, 4.95, 16.988], [8.578, 10.358, 23.39], [10.282, 0.093, 19.104], [8.581, 1.23, 21.915], [3.33, 9.065, 23.014], [-0.096, 7.273, 19.326], [1.58, 7.919, 23.444], [8.862, 4.552, 18.606], [8.122, 7.29, 14.99], [6.832, 10.315, 21.43], [3.329, 7.591, 21.628], [5.125, 6.19, 19.668], [8.591, 9.161, 18.821], [1.569, 6.261, 19.766], [3.305, 4.343, 16.175], [-0.171, 2.349, 21.623], [8.837, 8.446, 16.76], [10.129, 6.844, 17.426], [6.831, 7.592, 21.627], [8.577, 5.107, 23.387], [6.319, 6.515, 15.636], [3.605, 3.749, 18.317], [9.895, 1.742, 17.796], [5.08, 2.665, 23.44], [3.326, 5.064, 21.434], [8.89, 1.046, 15.992], [5.121, 1.041, 19.843], [6.827, 5.066, 21.432], [3.329, 2.342, 21.626], [5.078, 5.106, 23.39], [3.328, 3.814, 23.017], [8.581, 2.666, 23.443], [1.577, 1.231, 21.912], [3.068, 6.179, 17.269], [5.08, 7.916, 23.44], [6.83, 3.813, 23.015], [1.58, 5.108, 23.397], [7.056, 4.872, 14.389], [7.239, 7.174, 17.42], [9.96, 5.429, 14.634], [10.056, 4.767, 16.759], [6.815, 1.212, 17.739], [5.163, 8.128, 15.407], [3.263, 9.966, 19.305], [2.481, 3.847, 14.199], [10.201, 9.988, 17.023], [5.377, 0.032, 15.198], [2.396, 2.028, 12.368], [1.648, 1.349, 16.722], [0.877, 9.759, 14.049], [3.179, 7.524, 15.446], [3.621, 4.788, 12.101], [1.026, 8.914, 19.182], [8.993, 3.59, 13.275], [9.506, 7.329, 12.69]]}, "run_times": ["melt and quench of 2 cells with the learned potential PET-MAD, 64 runs (162 atoms): 1,963 to 6,374 s each on 4 vCPUs (AMD EPYC, Intel Xeon).", "r²SCAN relaxation, 128 runs (162 atoms): 132 to 959 s each on 16 vCPUs (AMD EPYC, Intel Xeon).", "HSE06 single point, 4 runs (162 atoms): 443 to 1,154 s each on 16 vCPUs (AMD EPYC, Intel Xeon)."]}